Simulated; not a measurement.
{"formula": "Ba2MgIn2Sb4", "space_group": "C2/m", "property": "electric field gradients and quadrupole couplings", "method": {"name": "r²SCAN+rVV10", "program": "dft", "known_error": "In our tests on 74 crystals, 83 quadrupole couplings of various elements lay typically 10% from the measured ones, and within 25% four times in five, though small ones can be far off."}, "notes": ["The gradients are for atoms at rest. Vzz is the tensor's principal value of largest size. A coupling is the size of eQVzz/h, for the isotope's tabulated quadrupole moment Q (Stone, IAEA, INDC(NDS)-0833, 2021). A site's number counts its element's sites in the structure's order.", "Spin–orbit coupling is left out, which can move the gradients at and beside In and Sb. In our tests it moved some heavy elements' by next to nothing, and Bi's in Bi₂Se₃ by over half."], "caution": "Some of these results are doubtful; see the notes after them.", "values": {"sites": {"Ba": {"Vzz_1e21_V_per_m2": -2.1, "asymmetry": 0.93, "isotope": "137Ba", "quadrupole_coupling_size_MHz": 12.0, "highest_NQR_line_MHz": 6.81}, "Mg": {"Vzz_1e21_V_per_m2": 0.55, "asymmetry": 0.62, "isotope": "25Mg", "quadrupole_coupling_size_MHz": 2.67, "highest_NQR_line_MHz": 0.752}, "In": {"Vzz_1e21_V_per_m2": 8.85, "asymmetry": 0.64, "isotope": "115In", "quadrupole_coupling_size_MHz": 165, "highest_NQR_line_MHz": 26.6}, "Sb1": {"Vzz_1e21_V_per_m2": 17.6, "asymmetry": 0.53, "Vzz_axis": "along b", "isotope": "121Sb", "quadrupole_coupling_size_MHz": 231, "highest_NQR_line_MHz": 66.0}, "Sb2": {"Vzz_1e21_V_per_m2": -17.1, "asymmetry": 0.92, "Vzz_axis": "along b", "isotope": "121Sb", "quadrupole_coupling_size_MHz": 224, "highest_NQR_line_MHz": 60.0}}}, "structure": {"cell": {"a": 16.853, "b": 5.108, "c": 7.054, "beta": 110.46}, "sites": [["Ba", "4i", 0.1324, 0, 0.6033], ["Mg", "2a", 0, 0, 0], ["In", "4i", 0.3353, 0, 0.0001], ["Sb", "4i", 0.2017, 0, 0.1982], ["Sb", "4i", 0.4922, 0, 0.7367]], "relaxed_in": "r²SCAN+rVV10", "starting_structure": "a calculated one from the Alexandria database"}, "ground_state": {"method": "r²SCAN+rVV10", "program": "dft", "energy_above_hull_meV_per_atom": 63, "magnetic_order": "none"}, "notes_on_the_results": {"notes": ["At Sb2, a coarser mesh of k-points changes the gradient by 12%.", "By Löwdin's projections, Sb1's p orbital along the axis of Vzz holds 1.07 electrons, and the two across it 1.32 each on average; Sb2's p orbital along the axis of Vzz holds 1.45 electrons, and the two across it 1.16 each on average. These counts move charge from anions to cations, so they compare only between sites with like neighbours, and to about 0.03 electron. In our tests such counts followed large changes of a gradient, but not always those of about 10%.", "At Ba, Mg and In, a coarser mesh of k-points may change the gradient by up to a quarter, or by 0.04 × 10²¹ V/m² where it is small.", "Where the asymmetry is near 1, Vzz's sign and axis say little."]}, "run_times": {"this_property": ["r²SCAN+rVV10 single point with electric field gradients, 2 runs (9 atoms): 24 s (720 k-points) and 47 s (1,536 k-points) on 16 vCPUs (AMD EPYC).", "r²SCAN+rVV10 single point (9 atoms, 320 k-points): 20 s on 16 vCPUs (AMD EPYC).", "Together these used 24 vCPU-minutes."]}}